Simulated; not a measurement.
{"formula": "CdCO3", "space_group": "R-3c", "property": "phonon spectrum", "method": {"name": "harmonic phonons by finite displacements in r²SCAN", "program": "The DFT code for the forces and phonopy 4.13 for the interpolation, with our own scripts for the force constants and sums", "known_error": "In our tests of r²SCAN on insulators without moments, the highest optical frequency at Γ, without any longitudinal shift, was typically 1.3% from the measured one (91 crystals) and the entropy at 298 K 1.2% (62), with nine in ten within about 6 and 4%, but one soft polar mode was 30% too low."}, "notes": ["The force constants are from frozen waves at 8 distinct wavevectors, on a superlattice that is at least 15 Å across.", "The LO–TO splitting is from Born charges and ε∞ found by perturbation theory with r²SCAN.", "The optical frequencies at Γ are without the shift of the longitudinal modes.", "The sums over the modes are given whether or not the crystal survives to each temperature, and leave out anharmonicity and thermal expansion.", "An instability between the calculated wavevectors could be missed, as could a weak one to a uniform strain.", "The Debye temperature is that of a Debye spectrum with the same mean frequency, and can lie far from the usual one, which rests on the sound waves.", "The dispersion's lines are in the reciprocal axes of the conventional cell, and run from Γ up to the wave that doubles the primitive cell. A point with * is interpolated, which is least sure for the lowest branches, and can make a real mode imaginary. At ζ = 0 the longitudinal modes have their shift for that direction.", "Wavevectors q are in the reciprocal axes of the conventional cell.", "The remaining notes are on the crystal's structure and ground state.", "The gap in r²SCAN is typically 20 to 30% too narrow, by our tests."], "values": {"has_imaginary_modes": false, "highest_frequency_cm-1": 1546, "optical_frequencies_at_gamma_cm-1": [91, 108, 108, 153, 153, 163, 163, 169, 202, 269, 269, 279, 279, 312, 369, 710, 710, 718, 718, 845, 851, 1093, 1094, 1398, 1398, 1404, 1404], "highest_longitudinal_frequency_at_gamma_cm-1": 1546, "frequencies_at_zone_boundary_cm-1": {"q = (0, 1/2, 1)": [62, 71, 95, 99, 115, 125, 153, 158, 161, 175, 197, 230, 250, 303, 312, 316, 318, 322, 704, 706, 711, 715, 848, 850, 1090, 1092, 1407, 1426, 1450, 1507], "q = (0, 0, 3/2)": [78, 78, 78, 78, 125, 125, 158, 158, 158, 158, 179, 179, 275, 275, 275, 275, 363, 363, 714, 714, 714, 714, 854, 854, 1094, 1094, 1401, 1401, 1401, 1401], "q = (1/2, 0, 1/2)": [88, 88, 93, 93, 123, 123, 127, 127, 182, 182, 210, 210, 277, 277, 292, 292, 337, 337, 705, 705, 713, 713, 849, 849, 1091, 1091, 1419, 1419, 1489, 1489]}, "dispersion_cm-1": {"(ζ, 0, 0)": {"ζ = 0": [0, 0, 0, 91, 108, 114, 153, 163, 163, 169, 184, 202, 269, 269, 279, 312, 329, 369, 710, 710, 718, 719, 845, 851, 1093, 1094, 1398, 1404, 1404, 1546], "ζ = 3/4": [55, 58, 81, 112, 121, 127, 145, 155, 169, 172, 197, 199, 270, 279, 290, 308, 327, 349, 707, 712, 713, 714, 850, 851, 1092, 1093, 1400, 1420, 1449, 1458], "ζ = 3/2": [62, 71, 95, 99, 115, 125, 153, 158, 161, 175, 197, 230, 250, 303, 312, 316, 318, 322, 704, 706, 711, 715, 848, 850, 1090, 1092, 1407, 1426, 1450, 1507]}, "(ζ, ζ, 0)": {"ζ = 0": [0, 0, 0, 91, 108, 114, 153, 163, 163, 169, 184, 202, 269, 269, 279, 312, 329, 369, 710, 710, 718, 719, 845, 851, 1093, 1094, 1398, 1404, 1404, 1546], "ζ = 1/3*": [79, 88, 93, 96, 119, 128, 139, 141, 179, 187, 212, 213, 265, 283, 291, 315, 321, 332, 707, 707, 709, 709, 849, 849, 1091, 1091, 1421, 1426, 1483, 1490], "ζ = 1/2": [62, 71, 95, 99, 115, 125, 153, 158, 161, 175, 197, 230, 250, 303, 312, 316, 318, 322, 704, 706, 711, 715, 848, 850, 1090, 1092, 1407, 1426, 1450, 1507]}, "(0, 0, ζ)": {"ζ = 0": [0, 0, 0, 108, 108, 153, 153, 154, 163, 163, 169, 202, 269, 269, 279, 279, 360, 369, 710, 710, 718, 718, 851, 857, 1093, 1094, 1398, 1398, 1404, 1404], "ζ = 3/4*": [40, 40, 70, 102, 102, 150, 150, 158, 162, 164, 164, 195, 269, 269, 280, 280, 361, 367, 711, 711, 717, 717, 851, 856, 1094, 1094, 1398, 1398, 1403, 1403], "ζ = 3/2": [78, 78, 78, 78, 125, 125, 158, 158, 158, 158, 179, 179, 275, 275, 275, 275, 363, 363, 714, 714, 714, 714, 854, 854, 1094, 1094, 1401, 1401, 1401, 1401]}}, "density_of_states": {"bin_width_cm-1": 100, "percent_of_modes": [11, 25, 14, 10, 0, 0, 0, 13, 7, 0, 7, 0, 0, 1, 11, 1]}, "mean_frequency_cm-1": 531, "mean_frequency_by_element_cm-1": {"Cd": 125, "C": 1001, "O": 510}, "debye_temperature_of_the_mean_frequency_K": 1019, "widest_gap_cm-1": 335, "branch_groups": [{"branches": 12, "range_cm-1": [0, 230], "kinetic_energy_percent": {"O": 48, "Cd": 46}}, {"branches": 6, "range_cm-1": [250, 369], "kinetic_energy_percent": {"O": 84}}, {"branches": 4, "range_cm-1": [704, 719], "kinetic_energy_percent": {"O": 93}}, {"branches": 2, "range_cm-1": [845, 857], "kinetic_energy_percent": {"C": 77, "O": 23}}, {"branches": 2, "range_cm-1": [1090, 1094], "kinetic_energy_percent": {"O": 100}}, {"branches": 4, "range_cm-1": [1395, 1546], "kinetic_energy_percent": {"C": 73, "O": 27}}], "zero_point_energy_meV_per_atom": 98.7, "vibrational_free_energy_meV_per_atom": {"50 K": 98, "100 K": 96, "200 K": 86, "298 K": 69, "600 K": -13, "1000 K": -172}, "vibrational_entropy_J_per_K_mol_atoms": {"50 K": 1.8, "100 K": 6.0, "200 K": 13.6, "298 K": 19.4, "600 K": 32.3, "1000 K": 43.6}, "isochoric_heat_capacity_J_per_K_mol_atoms": {"50 K": 3.8, "100 K": 8.6, "200 K": 13.3, "298 K": 16.0, "600 K": 20.8, "1000 K": 23.1}, "isochoric_specific_heat_at_298_K_J_per_g_K": 0.464, "mean_on_site_force_constant_N_per_m": {"Cd": 136, "C": 875, "O": 389}, "rms_displacement_along_one_axis_at_298_K_Å": {"Cd": 0.089, "C": 0.087, "O": 0.107}, "rms_displacement_along_one_axis_at_0_K_Å": {"Cd": 0.039, "C": 0.052, "O": 0.062}, "rms_displacement_by_axis_at_298_K_Å": {"Cd": {"c": 0.091, "perpendicular to c": 0.087}, "C": {"c": 0.094, "perpendicular to c": 0.083}, "O": {"c": 0.124, "perpendicular to c": 0.098}}}, "measured": ["The measured standard entropy is 20.78 J/(K·mol of atoms), at 298.15 K, by adiabatic calorimetry (quoted by Archer, Journal of Physical and Chemical Reference Data, 1998).", "A measured entropy includes any share of the spins and of the conduction electrons, and what expansion adds, which a value at a fixed volume leaves out.", "Measured: heat capacity 82 J/(mol K) (298 K).", "Measured: heat capacity 82.39 J/(mol K) (G0_2 (calcite type), 298.15 K).", "Measured: highest zone-centre phonon 1393 cm⁻¹ (powder, Raman at ambient conditions).", "Measured: standard entropy 25.2 cal/(mol K) (298 K).", "Measured: standard entropy 105.4 J/(mol K) (298 K)."], "structure": {"cell": {"a": 4.944, "c": 16.296}, "sites": [["Cd", "6b", 0, 0, 0], ["C", "6a", 0, 0, 0.25], ["O", "18e", 0.2601, 0, 0.25]], "relaxed_in": "r²SCAN", "starting_structure": "a measured one from the Crystallography Open Database"}, "ground_state": {"method": "r²SCAN", "program": "dft", "energy_above_hull_meV_per_atom": 0, "magnetic_order": "none"}, "notes_on_the_results": {"notes": ["The zone's boundary is listed only where a wave doubles the cell. The softest mode there has 89% of its kinetic energy on Cd. Cd moves furthest."]}, "run_times": {"this_property": ["r²SCAN single point, 9 runs (10 atoms, 256 k-points): 9 to 26 s each on 4 vCPUs (AMD EPYC), summing to 3.4 min.", "r²SCAN single point, 54 runs: from 12 s (20 atoms, 128 k-points) to 43 s (40 atoms, 64 k-points) on 16 vCPUs, summing to 22 min.", "r²SCAN DFPT permittivity and Born charges with their ground state (10 atoms, 108 k-points, further k-points of its own for the field's response): 5 s on 16 vCPUs (AMD EPYC).", "phonopy, phonon spectrum and thermal properties from given force constants (10 atoms): 3 s on 4 vCPUs (Intel Xeon).", "phonopy, phonon density of states from given force constants (10 atoms): 2 s on 4 vCPUs (Intel Xeon).", "phonopy, phonon dispersion from given force constants (10 atoms): 2 s on 4 vCPUs (Intel Xeon).", "Together these used 6.2 vCPU-hours."]}}